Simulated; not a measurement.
{"formula": "C9H4Ag2N2O3", "space_group": "C2/c", "property": "Bader charges", "method": {"name": "r²SCAN+rVV10, with Bader's analysis of an all-electron density by linearised augmented plane waves (LAPW), on the structure that was relaxed by PAW", "program": "dft", "known_error": "We give no figure for the error by LAPW, which is used since the crystal has a C–C bond under 1.3 Å. How the electrons of a short C–C bond, triple or double, are divided between its two carbons is sensitive to the method and the basis, so those carbons' own charges are less sure than an element's mean."}, "notes": ["Sites are numbered by element in the order of the structure's list, and are given only where an element's atoms differ by 0.05 e or more.", "A Bader charge is not an oxidation state: in a salt it's usually smaller, and in an alloy it also counts how the atoms share the space.", "Our own script averages the atoms' charges, and gives any maximum of the density on a bond between two like atoms of a non-metal or metalloid to those atoms.", "The remaining notes are on the crystal's structure and ground state.", "r²SCAN+rVV10 puts Cu's and Ag's filled d levels too high, so such a compound's gap is typically 0.6 to 1.1 eV too narrow, and can close."], "caution": "The crystal's structure or ground state is in some doubt; see the notes after the results.", "values": {"mean_charges_e": {"Ag": 0.6, "C": 0.07, "O": -0.57, "N": -0.21, "H": 0.09}, "charges_of_unlike_sites_e": {"Ag1": 0.49, "Ag2": 0.65, "Ag3": 0.62, "C1": 0.08, "C2": 0.02, "C3": 0.95, "C4": 0.02, "C5": 0.02, "C6": -0.1, "C7": -0.52, "C8": 0.1, "C9": 0.01, "O1": -0.56, "O2": -0.64, "O3": -0.52, "N1": 0.9, "N2": -1.31}, "mean_basin_volumes_Å3": {"Ag": 19.1, "C": 11.2, "O": 15.7, "N": 13.5, "H": 6.2}}, "structure": {"cell": {"a": 13.42, "b": 22.439, "c": 7.23, "beta": 112.33}, "sites": [["Ag", "4a", 0, 0, 0], ["Ag", "4e", 0, 0.1034, 0.25], ["Ag", "8f", 0.1731, 0.0378, 0.8471], ["C", "8f", 0.0251, 0.3793, 0.5117], ["C", "8f", 0.0368, 0.318, 0.5484], ["C", "8f", 0.0718, 0.4083, 0.0051], ["C", "8f", 0.109, 0.4137, 0.4988], ["C", "8f", 0.1352, 0.2916, 0.5782], ["C", "8f", 0.1392, 0.047, 0.5171], ["C", "8f", 0.2079, 0.079, 0.4893], ["C", "8f", 0.2072, 0.3864, 0.5262], ["C", "8f", 0.2199, 0.325, 0.5687], ["O", "8f", 0.0448, 0.1878, 0.077], ["O", "8f", 0.1148, 0.1054, 0.0288], ["O", "8f", 0.1244, 0.1854, 0.865], ["N", "8f", 0.0947, 0.1608, 0.9867], ["N", "8f", 0.1484, 0.4333, 0.0109], ["H", "8f", 0.0291, 0.2913, 0.9452], ["H", "8f", 0.099, 0.4611, 0.4702], ["H", "8f", 0.1448, 0.2445, 0.6128], ["H", "8f", 0.2025, 0.1953, 0.4028]], "relaxed_in": "r²SCAN+rVV10", "starting_structure": "a measured one from the Crystallography Open Database"}, "ground_state": {"method": "r²SCAN+rVV10", "program": "dft", "energy_above_hull_meV_per_atom": 589, "magnetic_order": "none"}, "notes_on_the_results": {"notes": ["The basins leave out 6% of the cell, where the density is under 0.001 electrons per bohr³.", "The remaining notes are on the crystal's structure and ground state.", "The crystal's relaxation moved far from the starting structure."]}, "run_times": {"this_property": ["r²SCAN+rVV10 all-electron LAPW single point with Bader charges (80 atoms, 45 k-points): 25 min on 16 vCPUs (Intel Xeon)."]}}